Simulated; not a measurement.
{"title": "Os dissolved in ZrSi₂", "series": ["Guests in ZrSi₂, between the sites", "Guests in ZrSi₂, on the Si site", "Guests in ZrSi₂, on the Zr site", "Os in silicides, between the sites", "Os in silicides, on a metal's site", "Os in silicides, on a non-metal's site"], "method": "Plane-wave PAW DFT in our DFT code, in a neutral periodic cell of the ideal crystal, of fixed size, at 0 K, with no zero-point energy or spin–orbit coupling. The learned potential PET-MAD-S 1.6 proposed starting structures, and gives none of the values. r²SCAN relaxed them with quicker settings: a 2×2×2 k-mesh, a smearing of 0.2 eV, coarser grids, larger cores for a host's late metals, and plane waves that fade out around 390 eV. r²SCAN's energies are single points at those structures, on a 5×5×5 mesh (interpolated from a coarser one) with that cutoff at 570 eV and a search for lower electronic and magnetic states, and are extrapolated from a smearing of 0.1 eV to none. PBEsol, RPBE and optB86b-vdW gave single points on the coarse mesh, with spin only where r²SCAN has moments and with those structures stretched to each one's own lattice, and take r²SCAN's correction for the mesh.", "definitions": "A solution energy is that of putting one guest atom in the crystal, and is positive where that costs energy. The guest comes from hexagonal close-packed Os. A removed host atom goes to a reservoir at either of two limits. Each is where the host meets that pure element (hexagonal close-packed Zr; diamond-cubic Si) or, if that comes first, where the other element's vacancies cost nothing. Each method has its own limits, which are named as in r²SCAN. These are outer bounds, which ignore antisites, the host's other compounds and any that the guest would form. A relaxation volume is by how much the defect would swell the crystal at a fixed shape (which the bulk modulus also assumes), from the cell's pressure. The strain energy is roughly what that swelling would take off the solution energy, and hasn't been taken off. A route's highest saddle includes the making of any vacancy, and so is its activation energy in equilibrium, along its easiest direction. Routes and sites that aren't listed aren't compared, and may be lower.", "known_errors": "These solution energies haven't been checked against measurements. Interstitials' barriers in compounds haven't been checked against measurements. In compounds, activation energies were on average 51% off the measured ones, and 9 of 10 were too high. That misses our mark for the values. In tests, a final mesh 1.6 times as dense moved 9 solution energies by 0.03 eV on average (0.9% of their size, and 0.06 eV at most). Cells of twice the size moved 15 solution energies by 0.05 eV on average (1.4% of their size, and 0.19 eV at most). VASP in our DFT code's place moved 9 solution energies by 0.01 eV on average (0.3% of their size, and 0.03 eV at most).", "doubts": ["Some of these results are doubtful; see the notes after them."], "host": {"name": "ZrSi₂", "structure": "ZrSi₂ type (C49)", "space_group": "Cmcm (63)", "r²SCAN lattice constants, Å": [3.688, 14.868, 3.666], "r²SCAN bulk modulus, GPa": 133, "supercell": "120 sites, at least 13.93 Å from their images", "formation energy, eV per atom": {"r²SCAN": -0.66, "PBEsol": -0.76, "RPBE": -0.63, "optB86b-vdW": -0.67}, "r²SCAN mean Bader charges, e": {"Zr": 1.44, "Si": -0.72}, "r²SCAN chemical potentials, in eV from the pure elements'": {"Zr-rich (where Si vacancies cost nothing)": {"Zr": -0.4, "Si": -0.79}, "Si-rich": {"Zr": -1.99, "Si": 0.0}}}, "sites": {"on the Zr site": {"solution energy, eV": {"against pure Zr": {"r²SCAN": 3.35, "PBEsol": 3.5, "RPBE": 3.17, "optB86b-vdW": 3.39}, "Zr-rich (where Si vacancies cost nothing)": {"r²SCAN": 2.94, "PBEsol": 3.5, "RPBE": 2.95, "optB86b-vdW": 3.39}, "Si-rich": {"r²SCAN": 1.36, "PBEsol": 1.22, "RPBE": 1.29, "optB86b-vdW": 1.38}}, "agreement": "r²SCAN, PBEsol, RPBE and optB86b-vdW put its value against pure Zr from 3.17 to 3.50 eV, a spread of 10% of r²SCAN's value.", "in r²SCAN": {"guest's nearest atoms' distances, Å": {"Si": [2.39, 2.39, 2.4, 2.4, 2.75, 2.75, 2.75, 2.75]}, "guest's Bader charge, e": -1.6, "guest's Bader volume, Å³": 21.9, "guest's moment, μB": 0.0, "relaxation volume, Å³": -4.3, "those distances in the perfect crystal, Å": {"Si": [2.72, 2.72, 2.72, 2.72, 2.82, 2.82, 2.82, 2.82, 2.98, 2.98]}, "guest's distance from the site, Å": 0.77, "largest move of a host atom, Å": 0.31, "strain energy of the fixed cell, eV": 0.0, "atoms around the guest (x y z from it, Å)": "Si 1.89 -1.47 0.00; Si -1.89 -1.47 0.00; Si 0.00 -1.48 1.89; Si 0.00 -1.48 -1.89; Si 1.60 1.50 1.65; Si -1.60 1.50 1.65; Si -1.60 1.50 -1.65; Si 1.60 1.50 -1.66"}}, "on the Si site": {"solution energy, eV": {"against pure Si": {"r²SCAN": 1.27, "PBEsol": 1.52, "RPBE": 1.22, "optB86b-vdW": 1.33}, "Zr-rich (where Si vacancies cost nothing)": {"r²SCAN": 0.47, "PBEsol": 0.38, "RPBE": 0.39, "optB86b-vdW": 0.33}, "Si-rich": {"r²SCAN": 1.27, "PBEsol": 1.52, "RPBE": 1.22, "optB86b-vdW": 1.33}}, "agreement": "r²SCAN, PBEsol, RPBE and optB86b-vdW put its value against pure Si from 1.22 to 1.52 eV, a spread of 24% of r²SCAN's value.", "in r²SCAN": {"guest's nearest atoms' distances, Å": {"Si": [2.53, 2.53, 2.53, 2.53], "Zr": [2.82, 2.82, 2.83, 2.83]}, "guest's Bader charge, e": -1.14, "guest's Bader volume, Å³": 20.7, "guest's moment, μB": 0.0, "relaxation volume, Å³": 2.3, "those distances in the perfect crystal, Å": {"Si": [2.6, 2.6, 2.6, 2.6], "Zr": [2.82, 2.82, 2.82, 2.82]}, "guest's distance from the site, Å": 0.02, "largest move of a host atom, Å": 0.12, "strain energy of the fixed cell, eV": 0.0, "atoms around the guest (x y z from it, Å)": "Si -1.79 0.01 -1.78; Si 1.80 0.01 -1.78; Si -1.79 0.01 1.78; Si 1.79 0.01 1.78; Zr 0.00 -2.10 -1.88; Zr 0.00 -2.10 1.88; Zr 1.85 2.13 0.00; Zr -1.85 2.13 0.00; Si -1.82 -2.82 0.00; Si 1.82 -2.82 0.00; Si 0.00 2.88 -1.83; Si 0.00 2.88 1.83", "each Wyckoff site's energy over the lowest, with the quicker settings, eV": [["4c", 0.58], ["4c", 0.0]]}}, "added, as an interstitial": {"solution energy, eV": {"r²SCAN": -0.45, "PBEsol": -0.02, "RPBE": -0.21, "optB86b-vdW": -0.04}, "agreement": "r²SCAN, PBEsol, RPBE and optB86b-vdW put it from -0.45 to -0.02 eV, a spread of 96% of r²SCAN's value.", "in r²SCAN": {"form": "The guest lies off the sites, 1.99 Å from the nearest.", "guest's nearest atoms' distances, Å": {"Si": [2.31, 2.31, 2.31, 2.31, 2.31], "Zr": [2.94, 2.99, 2.99, 2.99, 2.99]}, "guest's Bader charge, e": -2.79, "guest's Bader volume, Å³": 22.9, "guest's moment, μB": 0.0, "relaxation volume, Å³": 18.9, "atoms around the guest (x y z from it, Å)": "Si 0.00 -2.31 0.00; Si 0.00 0.82 -2.16; Si 0.00 0.82 2.16; Si -2.15 0.84 0.00; Si 2.16 0.84 0.00; Zr 0.00 2.94 0.00; Zr -1.88 -1.37 -1.88; Zr 1.88 -1.37 -1.88; Zr -1.88 -1.37 1.88; Zr 1.88 -1.37 1.88", "strain energy of the fixed cell, eV": 0.07}}}, "compared": {"Zr-rich (where Si vacancies cost nothing)": {"lowest of these sites": {"r²SCAN": "interstitial", "PBEsol": "interstitial", "RPBE": "interstitial", "optB86b-vdW": "interstitial"}, "each route's highest saddle over the guest on its lowest site, eV": {"as an interstitial": {"r²SCAN": 3.91, "PBEsol": 3.61, "RPBE": 3.59, "optB86b-vdW": 3.65}, "by Zr vacancies": {"r²SCAN": 10.03, "PBEsol": 10.63, "RPBE": 9.48, "optB86b-vdW": 10.29}}, "lowest of these routes": {"r²SCAN": "as an interstitial", "PBEsol": "as an interstitial", "RPBE": "as an interstitial", "optB86b-vdW": "as an interstitial"}}, "Si-rich": {"lowest of these sites": {"r²SCAN": "interstitial", "PBEsol": "interstitial", "RPBE": "interstitial", "optB86b-vdW": "interstitial"}, "each route's highest saddle over the guest on its lowest site, eV": {"as an interstitial": {"r²SCAN": 3.91, "PBEsol": 3.61, "RPBE": 3.59, "optB86b-vdW": 3.65}, "by Zr vacancies": {"r²SCAN": 6.86, "PBEsol": 6.07, "RPBE": 6.15, "optB86b-vdW": 6.27}}, "lowest of these routes": {"r²SCAN": "as an interstitial", "PBEsol": "as an interstitial", "RPBE": "as an interstitial", "optB86b-vdW": "as an interstitial"}}}, "notes_on_the_results": {"doubts": ["The route by Zr vacancies has doubts, which its own record lists."]}, "run_times": ["r²SCAN relaxation of the perfect supercell, in our DFT code (120 atoms): 83 s on 16 vCPUs (AMD EPYC).", "r²SCAN single points at the full cutoff, on the fine mesh with a search for lower electronic states, and on the coarse mesh, in our DFT code, 10 runs (120 to 121 atoms): 34 to 49 s each on one H100.", "single points in PBEsol, RPBE, optB86b-vdW, in our DFT code, 4 runs (120 to 121 atoms): 11 to 43 s each on one H100.", "relaxations of a reference crystal or molecule in each functional, in our DFT code, 8 runs (2 to 8 atoms): 11 to 342 s each on 8 vCPUs (AMD EPYC, Intel Xeon, Intel Xeon Platinum 8259CL).", "a search for single sites' forms with the learned potential PET-MAD-S 1.6, which only proposes structures, 2 runs (120 atoms): 76 to 232 s each on 4 vCPUs (Intel Xeon).", "r²SCAN relaxations of one site, in our DFT code, 2 runs (120 atoms): 271 to 427 s each on 8 vCPUs (AMD EPYC 9755).", "a search for forms and paths with the learned potential PET-MAD-S 1.6, which only proposes structures (121 atoms): 1,168 s on 8 vCPUs (AMD EPYC).", "a stretch of the search for the lowest path, which is many r²SCAN relaxations and elastic bands, in our DFT code, 2 runs (121 atoms): 291 to 456 s each on one H100.", "a search for forms and paths with the learned potential PET-OMat-S 1.0, which only proposes structures (121 atoms): 1,438 s on 8 vCPUs (AMD EPYC)."]}